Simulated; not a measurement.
{"formula": "CsTc3Se4Br2", "space_group": "P2_1/c", "property": "band gap", "method": {"name": "HSE06, without phonons or spin–orbit coupling, but for the values that name the coupling", "program": "dft", "known_error": "We have no test on such crystals, and in our tests on other compounds of early transition metals HSE06 was usually wider than the measured gap, mostly an edge of absorption, by 0.4 to 1.0 eV."}, "notes": ["Coordinates of k are in the reciprocal axes of the conventional cell."], "structure": {"cell": {"a": 6.551, "b": 18.659, "c": 9.91, "beta": 115.65}, "sites": [["Cs", "4e", 0.048, 0.1895, 0.0522], ["Tc", "4e", 0.1427, 0.5802, 0.1099], ["Tc", "4e", 0.1759, 0.0598, 0.6557], ["Tc", "4e", 0.2109, 0.0048, 0.4264], ["Se", "4e", 0.1068, 0.5233, 0.3292], ["Se", "4e", 0.1749, 0.6269, 0.8827], ["Se", "4e", 0.2385, 0.1367, 0.47], ["Se", "4e", 0.4849, 0.0158, 0.299], ["Br", "4e", 0.3254, 0.6968, 0.2512], ["Br", "4e", 0.4121, 0.1451, 0.8686]], "relaxed_in": "r²SCAN+rVV10", "starting_structure": "a calculated one from the Materials Project"}, "values": {"band_gap_eV": 1.61, "gap_type": "indirect", "valence_top_at": "Γ", "conduction_bottom_at": "zone-boundary point k = (0.5, 0.5, −0.5)", "least_direct_gap_eV": 1.78, "least_direct_gap_at": "Γ", "band_gap_with_spin_orbit_eV": 1.53}, "ground_state": {"method": "r²SCAN+rVV10", "program": "dft", "energy_above_hull_meV_per_atom": 0, "band_gap_eV": 1.18, "magnetic_order": "none"}, "notes_on_the_results": {"notes": ["The gap with spin–orbit coupling is HSE06's, less the 0.08 eV that the coupling takes from the gap in r²SCAN on this structure."]}, "run_times": {"this_property": ["HSE06 single point with band energies (40 atoms, 6 k-points, bands at 7 k-points): 90 s on 32 vCPUs (Intel Xeon).", "r²SCAN single point (40 atoms, 10 k-points): 73 s on 4 vCPUs (Intel Xeon).", "r²SCAN single point (40 atoms, 40 k-points): 34 s on 16 vCPUs (Intel Xeon).", "r²SCAN single point with band energies, 3 runs (40 atoms, 10 k-points): from 12 s (bands at 10 k-points) to 53 s (bands at 43 k-points) on 16 vCPUs, summing to 1.8 min.", "r²SCAN+SOC single point with band energies (40 atoms, 10 k-points, with a search for the band edges over many further k-points): 77 s on 16 vCPUs (AMD EPYC).", "Together these used 1.9 vCPU-hours.", "Of these, the runs added for a study of the band edges with spin–orbit coupling (methods run: r²SCAN, r²SCAN+SOC) used 64 vCPU-minutes.", "A calculation may also rest on runs that weren't added for it."]}}